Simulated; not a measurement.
{"formula": "Ti4AuC2Sb", "space_group": "P-6m2", "property": "electric field gradients and quadrupole couplings", "method": {"name": "r²SCAN", "program": "dft", "known_error": "These runs use's own PAW data, which differ from the ground state's."}, "notes": ["The gradients are for atoms at rest. Vzz is the tensor's principal value of largest size. A coupling is the size of eQVzz/h, for the isotope's tabulated quadrupole moment Q (Stone, IAEA, INDC(NDS)-0833, 2021). A site's number counts its element's sites in the structure's order.", "Spin–orbit coupling is left out, which can move the gradients at and beside Au and Sb. In our tests it moved some heavy elements' by next to nothing, and Bi's in Bi₂Se₃ by over half."], "caution": "Some of these results are doubtful; see the notes after them.", "structure": {"cell": {"a": 3.147, "c": 13.401}, "sites": [["Ti", "2g", 0, 0, 0.3326], ["Ti", "2h", "1/3", "2/3", 0.1642], ["Au", "1a", 0, 0, 0], ["C", "2i", "2/3", "1/3", 0.2484], ["Sb", "1d", "1/3", "2/3", 0.5]], "relaxed_in": "r²SCAN", "starting_structure": "a calculated one from the Open Quantum Materials Database"}, "values": {"sites": {"Ti1": {"Vzz_1e21_V_per_m2": 2.0, "asymmetry": 0.0, "isotope": "49Ti", "quadrupole_coupling_size_MHz": 11.9, "highest_NQR_line_MHz": 2.55}, "Ti2": {"Vzz_1e21_V_per_m2": 2.01, "asymmetry": 0.0, "isotope": "49Ti", "quadrupole_coupling_size_MHz": 12.0, "highest_NQR_line_MHz": 2.57}, "Au": {"Vzz_1e21_V_per_m2": -35.4, "asymmetry": 0.0, "Vzz_axis": "along c", "isotope": "197Au", "quadrupole_coupling_size_MHz": 468, "highest_NQR_line_MHz": 234}, "C": {"Vzz_1e21_V_per_m2": 0.07, "asymmetry": 0.0}, "Sb": {"Vzz_1e21_V_per_m2": -29.9, "asymmetry": 0.0, "isotope": "121Sb", "quadrupole_coupling_size_MHz": 392, "highest_NQR_line_MHz": 118}}}, "ground_state": {"method": "r²SCAN", "program": "dft", "energy_above_hull_meV_per_atom": 43, "magnetic_order": "none"}, "notes_on_the_results": {"notes": ["By Löwdin's projections in the DFT code, Au's d orbitals hold 9.62 electrons, and dxy + dx²−y² − (dxz + dyz)/2 − dz² is +0.06, with z along the axis of Vzz. These counts move charge from anions to cations, so they compare only between sites with like neighbours, and to about 0.03 electron. A positive imbalance makes Vzz more positive, but uneven p orbitals, which aren't counted, often outweigh it.", "The gradient at Au is less sure than the known error says. Those of linear gold(I) were 11 to 38% too small, and those of square-planar gold(III) up to 1.9 mm/s off, most of all where the measured one is near zero.", "At Ti1, Ti2, C and Sb, a coarser mesh of k-points may change the gradient by up to a quarter, or by 0.04 × 10²¹ V/m² where it is small."]}, "run_times": {"this_property": ["r²SCAN single point with electric field gradients (8 atoms, 4,056 k-points): 51 s on 4 vCPUs (Intel Xeon).", "r²SCAN single point with electric field gradients on a coarser k-mesh as a check (8 atoms, 2,000 k-points): 1.8 min on 4 vCPUs (Intel Xeon).", "r²SCAN single point (8 atoms, 1,024 k-points): 37 s on 4 vCPUs (Intel Xeon).", "Together these used 13 vCPU-minutes."]}}